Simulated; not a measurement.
{"formula": "BaMoF7", "space_group": "P2_1/c", "property": "Bader charges", "method": {"name": "r²SCAN+U (U = 2.7 eV on Mo), with Bader's analysis of the density", "program": "our DFT code", "known_error": "In our tests on over 100 crystals, our DFT code's and VASP's mean charges of an element differed by 0.01 e in the median, and by about 0.3 e at most, in perchlorates, where our DFT code's match a calculation with all the electrons."}, "notes": ["Sites are numbered by element in the order of the structure's list, and are given only where an element's atoms differ by 0.05 e or more.", "A Bader charge is not an oxidation state: in a salt it's usually smaller, and in an alloy it also counts how the atoms share the space.", "Our own script averages the atoms' charges, and gives any maximum of the density on a bond between two like atoms of a non-metal or metalloid to those atoms.", "The remaining notes are on the crystal's structure and ground state.", "The gap in r²SCAN+U may be too narrow, but a U on Mo or W can also open a gap in a crystal that is really a metal.", "r²SCAN+U can choose the wrong magnetic order, or give one to a crystal that really has none.", "A U can give moments to a compound with one d electron that really has none, as it does the metal SrVO₃, and VO₂, whose ions really pair."], "caution": "The crystal's structure or ground state is in some doubt; see the notes after the results.", "values": {"mean_charges_e": {"Ba": 1.75, "Mo": 3.0, "F": -0.68}, "charges_of_unlike_sites_e": {"F1": -0.65, "F2": -0.81, "F3": -0.63, "F4": -0.68, "F5": -0.6, "F6": -0.69, "F7": -0.68}, "mean_basin_volumes_Å3": {"Ba": 24.6, "Mo": 8.9, "F": 14.8}}, "structure": {"cell": {"a": 5.437, "b": 9.92, "c": 10.207, "beta": 92.18}, "sites": [["Ba", "4e", 0.1938, 0.1719, 0.0075], ["Mo", "4e", 0.3323, 0.6038, 0.1848], ["F", "4e", 0.0525, 0.6943, 0.2411], ["F", "4e", 0.1134, 0.54, 0.6187], ["F", "4e", 0.179, 0.0552, 0.6254], ["F", "4e", 0.2702, 0.6971, 0.022], ["F", "4e", 0.3805, 0.0332, 0.3776], ["F", "4e", 0.3853, 0.5426, 0.3621], ["F", "4e", 0.4668, 0.2454, 0.7622]], "relaxed_in": "r²SCAN+U (U = 2.7 eV on Mo)", "starting_structure": "a calculated one from the Materials Project"}, "ground_state": {"method": "r²SCAN+U", "program": "our DFT code", "energy_above_hull_meV_per_atom": 81, "magnetic_order": "ferromagnetic", "kind_of_order_is_decided_in_this_method": false}, "notes_on_the_results": {"notes": ["The remaining notes are on the crystal's structure and ground state.", "The crystal lies 81 meV per atom above another structure of this formula, one built by analogy with a form of SrTaF₇, in space group P2_1/m.", "The magnetic order is undecided, since the lowest states are too close to rank with confidence."]}, "run_times": {"this_property": ["Our DFT code, r²SCAN+U single point with Bader charges (36 atoms, 72 k-points, spin-polarised): 90 s on 16 vCPUs (AMD EPYC)."]}}